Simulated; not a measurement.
{"formula": "FrAm(PO4)2", "space_group": "C2/m", "property": "effective masses", "method": {"name": "r²SCAN without spin–orbit coupling or phonons, as the bare bands' conductivity masses, averaged over each edge's carriers at 300 K", "program": "The DFT code and BoltzTraP2 26.3.1", "known_error": "We have no test on magnets or on bands as narrow as its electrons', whose masses depend strongly on the functional, and whose real carriers often hop as small polarons."}, "notes": ["A carrier's mass is the harmonic mean over directions.", "The distance to the next band is the least at one k-point, among the states within 0.1 eV of the edge.", "A density-of-states mass is that of one band with both spins which would hold as many carriers.", "The moments are held in their order, which a real crystal may have lost at 300 K. Another order, even of nearly the same energy, can halve or double a heavy mass.", "Values are capped at 50 mₑ. A heavier mass is only rough, and the interpolation's noise can make it far too light.", "In reality an actinide's 5f bands are much changed by spin–orbit coupling and by correlation, which are left out, so the figures for any edge that is made of them are only a rough guide.", "Coordinates of k are in the reciprocal axes of the conventional cell.", "The remaining notes are on the crystal's structure and ground state.", "Nearly all the compounds of Am and Fr from which the hull is built are copies of like elements' compounds, so a missing competing phase is likelier than usual.", "A partly filled 5f shell has several states in r²SCAN, and a calculation can end in one that is up to 0.1 eV per atom above the lowest, with another gap and another ranking of the magnetic orders. An order of the 5f electrons can distort a crystal far more here than it really does: in our tests it strained a cubic one by 3.5%. In our tests against measurement, r²SCAN bound trivalent americium too weakly, by about 0.8 eV for each Am atom, and tetravalent by 0.4. So it can make americium divalent where it really isn't.", "The ground state's moments on americium are the spins alone, without the orbital moments that spin–orbit coupling brings. In trivalent americium, the usual kind, the orbital moment cancels the spin, so americium may really have no moment.", "r²SCAN puts the filled 5f levels of americium too high and the empty ones too low, so the real gap may be much wider than r²SCAN's, as it was by 1.5 to 2 eV in our tests of three dioxides.", "r²SCAN can choose the wrong magnetic order, or give one to a crystal that really has none."], "caution": "Some of these results are doubtful; see the notes after them.", "values": {"electron_mass_mₑ": 3.8, "electron_masses_by_direction_mₑ": {"along b": 1.8, "at 10° from a": 4.7, "at 10° from the normal to the ab plane": 35}, "electron_density_of_states_mass_mₑ": 4.5, "effective_density_of_conduction_states_at_300_K_per_cm3": 2.4e+20, "conduction_bottom_at": "near k = (0.01, 0.35, 0.02)", "distance_to_the_next_conduction_band_of_its_spin_eV": 0.26, "distance_to_the_conduction_bottom_of_the_other_spin_eV": 2.06, "hole_mass_mₑ": 2.7, "hole_masses_by_direction_mₑ": {"along b": 1.1, "at 2° from a": 4.6, "at 2° from the normal to the ab plane": "over 50"}, "hole_density_of_states_mass_mₑ": 2.5, "effective_density_of_valence_states_at_300_K_per_cm3": 1e+20, "valence_top_at": "Γ", "distance_to_the_next_valence_band_of_its_spin_eV": 0.14, "distance_to_the_valence_top_of_the_other_spin_eV": 0.4}, "structure": {"cell": {"a": 8.693, "b": 5.562, "c": 9.039, "beta": 95.78}, "sites": [["Fr", "2a", 0, 0, 0], ["Am", "2c", 0, 0, 0.5], ["P", "4i", 0.3727, 0, 0.6889], ["O", "4i", 0.2442, 0, 0.5553], ["O", "4i", 0.3173, 0, 0.8392], ["O", "8j", 0.0261, 0.2735, 0.3343]], "relaxed_in": "r²SCAN", "starting_structure": "a guess, made by putting other elements into another crystal's structure, with its cell estimated from like compounds, by learned potentials and a fit to DFT's volumes"}, "ground_state": {"method": "r²SCAN", "program": "dft", "energy_above_hull_meV_per_atom": 65, "magnetic_order": "ferromagnetic", "kind_of_order_is_decided_in_this_method": false}, "notes_on_the_results": {"notes": ["Holes, whose edge lies at Γ: 1.14 mₑ along b, 4.64 at 2° from a and 95 at 2° from the normal to the ab plane, with a harmonic mean of 2.72. Their density-of-states mass, that of one band with both spins which would hold as many carriers as all their valleys do, is 2.53 mₑ. At the edge's own wavevector, the next band of its spin lies 0.29 eV lower. Among the states within 0.1 eV of the edge, that vertical distance falls to about 0.14 eV. The other spin's edge lies about 0.40 eV lower.", "HSE06 puts the conduction bottom at zone-boundary point k = (0.5, 0.5, −0.5), so the electrons' masses may differ from these.", "HSE06 puts the valence top at zone-boundary point k = (1, 0, 0), so the holes' masses may differ from these.", "The gap of these bands, 0.36 eV, is well under HSE06's, 1.39, so their edges may be other states than the real ones, or have other shapes.", "The remaining notes are on the crystal's structure and ground state.", "The crystal's relaxation began in space group P-3m1 with 12 atoms in the primitive cell, and didn't keep that symmetry.", "The magnetic order is undecided, since an order that lay near or below parallel spins in rougher runs has no final run on this structure."]}, "run_times": {"this_property": ["r²SCAN single point with band energies, 6 runs (12 atoms, 196 k-points, spin-polarised): from 44 s (bands at 1 k-point) to 1.8 min (bands at 264 k-points) on 16 vCPUs (Intel Xeon), summing to 7.4 min.", "BoltzTraP2, band interpolation and Boltzmann transport (12 atoms, 8 bands, 593 irreducible k-points): 12 s on 4 vCPUs (AMD EPYC).", "Together these used 2.0 vCPU-hours."]}}